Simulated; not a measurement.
{"formula": "BaSi6ON8", "space_group": "Imm2", "property": "point defect", "of": {"defect": "O on N's site", "site": ["N", "4c", 0.2282, 0, 0.4356]}, "method": {"name": "HSE06 supercell at one k-point, with the atoms held where r²SCAN left them after a search in PBEsol, and corrected for its size", "program": "VASP 6.6.1, with our DFT code for the band gap and the permittivities, and pydefect 0.10.1 for the correction", "known_error": "This sort of defect wasn't checked systematically, but donors' levels deeper than 0.1 eV were 0.3 eV from measured ones on average, and anion vacancies' 0.5 eV."}, "notes": ["VASP then ran HSE06 on six of the defect's structures and on the perfect cell, with the atoms held. Those are the states that were stable in r²SCAN or might become so, and the hybrid hasn't tested any other charge. The valence-band top is the perfect cell's highest level, moved by r²SCAN's step from its k-point to the true top, and the gap of 5.6 eV is HSE06's by our DFT code.", "Only the nearest neighbours are listed, so longer bonds may be left out.", "The remaining notes are on the crystal's structure and ground state.", "The gap in r²SCAN is typically 20 to 30% too narrow, by our tests."], "caution": "Some of these results are doubtful; see the notes after them.", "values": {"host_band_gap_eV": 5.62, "stable_charges": null, "transition_levels": [{"charges": "+1/-1", "above_valence_band_eV": 4.68, "below_conduction_band_eV": 0.94}, {"charges": "-1/-3", "above_valence_band_eV": null, "below_conduction_band_eV": null}]}, "structure": {"cell": {"a": 8.12, "b": 9.717, "c": 4.841}, "sites": [["Ba", "2a", 0, 0, 0], ["Si", "4d", 0, 0.339, 0.4615], ["Si", "8e", 0.1959, 0.3406, 0.9653], ["O", "2b", 0, 0.5, 0.379], ["N", "4c", 0.2282, 0, 0.4356], ["N", "4d", 0, 0.3121, 0.8111], ["N", "8e", 0.1747, 0.2776, 0.3037]], "relaxed_in": "r²SCAN", "starting_structure": "a calculated one from the Materials Project"}, "ground_state": {"method": "r²SCAN", "program": "our DFT code", "energy_above_hull_meV_per_atom": 0, "magnetic_order": "none"}, "notes_on_the_results": {"notes": ["Charges from +1 to −3 were calculated, in a supercell of 64 atoms whose images lie 9.5 Å apart. There, at one mean-value k-point, away from Γ, VASP relaxed 18 defect structures with PBEsol, and then, with r²SCAN, the best at each charge that the defect held. A relaxation stops, often at its first step in the second functional, once it is predicted to gain under 4 meV more in the first or 8 meV in the second, and that gain is counted. One that runs out of steps may have up to 50 meV left. The size correction (after Kumagai and Oba) uses a static permittivity of 11.3 to 11.9 by axis. Of three sites it is on the one that is lowest at a charge of +1, by 1.20 and 1.44 eV in PBEsol. Its other charges were started only there, and on another site its levels may differ.", "The study in r²SCAN has these doubts. At a charge of 0 the electron is loosely trapped. In our tests such ones came out up to 1.1 eV deeper than in HSE06, so that charge's energy and levels aren't settled. At a charge of −3, but for the move of the conduction-band bottom to HSE06's, electrons are bound hardly more deeply than in the perfect crystal, if at all, and may lie on the host. So that charge isn't counted. Whether a charge more negative than −1 is stable isn't known, since that turns on an energy that this method can't give. The hybrid ran only on its structures, so a level beside a charge of −3 isn't settled here either.", "As the Fermi level rises through the gap, the defect's charge seems to go from +1 to −1, then −3. (+1/−1) lies 4.68 eV above the valence-band top and 0.94 eV below the conduction-band bottom. It takes more than one electron at once (negative U), and there the charge 0 lies 0.33 eV higher. (−1/−3) isn't settled, and came out 5.02 eV above the valence-band top and 0.60 eV below the conduction-band bottom. It takes more than one electron at once, but there the charge −2 lies 0.08 eV higher, so near that a negative U isn't shown.", "Counting from the valence-band top, the study from r²SCAN's energies, in the same gap, has (+1/0) at 4.62 eV; (0/−1) unsettled at 4.74 eV; (−1/−3) at 5.04 eV. That study's energy at a charge of 0 isn't plain r²SCAN's, whose self-interaction tends to spread a carrier. The trapped electron's energy is taken from its orbital, as calculated in the same structure without that carrier. Not all of that study's levels are settled.", "At a charge of +1, it has 2 Si at 1.68 Å, where N had 2 Si at 1.67 Å. At a charge of −1, it has 2 Si at 1.79 Å and 1 Ba at 2.55 Å, where N had 2 Si at 1.67 Å, and lies 1.2 Å off the site. At a charge of −3, it has 2 Si at 1.79 to 1.83 Å and 1 Ba at 2.54 Å, where N had 2 Si at 1.67 Å, and lies 1.2 Å off the site, and one Si atom has moved 0.9 Å towards the defect's site.", "With self-interaction taken out, the study in r²SCAN traps an electron 1.00 eV from the conduction-band bottom, at a charge of 0. Methods can differ by half an eV or more on such a carrier, even on one structure.", "HSE06 often makes so wide a gap too narrow, by a few tenths of an eV or, in the widest, by over 2 eV, so levels may lie further from one edge or both than is given, and one just inside the true gap may be missed."]}, "run_times": {"this_property": ["Our DFT code, r²SCAN single point (16 atoms, 45 k-points): 7 s on 4 vCPUs (AMD EPYC).", "Our DFT code, HSE06 single point with band energies (16 atoms, 32 k-points, bands at 3 k-points): 35 s on 16 vCPUs (AMD EPYC).", "Our DFT code, r²SCAN single point with band energies (16 atoms, 108 k-points, bands at 4 k-points): 18 s on 4 vCPUs (AMD EPYC).", "Our DFT code, r²SCAN DFPT Γ-point phonons, permittivity and Born charges with their ground state (16 atoms, 45 k-points, further k-points of its own for the field's response): 31 s on 16 vCPUs (AMD EPYC).", "pydefect, finite-size charge corrections, 26 runs: 1 to 4 s each on 4 vCPUs, summing to 49 s.", "Its runs, timed or not, include those on the perfect crystal, and the semilocal search for the defect's structures."]}}